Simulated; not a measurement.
{"formula": "Sn2(SO4)3", "space_group": "P-1", "property": "point defect", "of": {"defect": "Cl on O's site", "site": ["O", "2i", 0.3208, 0.3906, 0.8582]}, "method": {"name": "DD-RSH-CAM supercell at one k-point, with the atoms held where r²SCAN+rVV10 left them after a search in PBEsol, and corrected for its size", "program": "VASP 6.6.1, with our DFT code for the band gap and the permittivities, and pydefect 0.10.1 for the correction", "known_error": "Seventeen donors' levels were 0.19 eV from measured ones on average, but the six deeper than 0.1 eV were 0.4 off and the worst 1.7."}, "notes": ["VASP then ran DD-RSH-CAM on three of the defect's structures and on the perfect cell, with the atoms held. Those are the states that were stable in r²SCAN or might become so, and the hybrid hasn't tested any other charge. The valence-band top is the perfect cell's highest level, moved by r²SCAN's step from its k-point to the true top, and the gap of 6.4 eV is DD-RSH-CAM's by our DFT code. These values leave out spin–orbit coupling, which hardly changes the ground state's gap. DD-RSH-CAM's share of exact exchange falls from 100% at short range to 33% at long range, which is the inverse of the crystal's electronic permittivity, and is half way between at 0.4 Å.", "Only the nearest neighbours are listed, so longer bonds may be left out.", "In our tests on nine oxides of Zn, Cd or main-group metals, DD-RSH-CAM's gap was always wider than the measured one, by 0.7 eV on average. So this gap may be too wide, and levels may lie nearer one edge or both than is given.", "The remaining notes are on the crystal's structure and ground state.", "The gap in r²SCAN+rVV10 is typically 20 to 30% too narrow, by our tests."], "caution": "Some of these results are doubtful; see the notes after them.", "values": {"host_band_gap_eV": 6.41, "stable_charges": [1, -1], "transition_levels": [{"charges": "+1/-1", "above_valence_band_eV": 3.59, "below_conduction_band_eV": 2.82}]}, "structure": {"cell": {"a": 4.828, "b": 8.041, "c": 12.093, "alpha": 88.97, "beta": 86.57, "gamma": 73.51}, "sites": [["Sn", "1a", 0, 0, 0], ["Sn", "1b", 0, 0, 0.5], ["Sn", "2i", 0.2069, 0.4897, 0.2432], ["S", "2i", 0.1391, 0.8409, 0.7505], ["S", "2i", 0.3719, 0.289, 0.513], ["S", "2i", 0.3667, 0.2824, 0.9563], ["O", "2i", 0.0395, 0.6986, 0.7107], ["O", "2i", 0.0642, 0.0672, 0.157], ["O", "2i", 0.1186, 0.9751, 0.6612], ["O", "2i", 0.1901, 0.3638, 0.6081], ["O", "2i", 0.2048, 0.3621, 0.0552], ["O", "2i", 0.2842, 0.1395, 0.4661], ["O", "2i", 0.2966, 0.114, 0.9317], ["O", "2i", 0.3105, 0.7709, 0.0259], ["O", "2i", 0.3234, 0.7882, 0.4485], ["O", "2i", 0.3208, 0.3906, 0.8582], ["O", "2i", 0.3857, 0.4062, 0.4214], ["O", "2i", 0.4337, 0.7841, 0.7851]], "relaxed_in": "r²SCAN+rVV10", "starting_structure": "a calculated one from the Open Quantum Materials Database"}, "ground_state": {"method": "r²SCAN+rVV10", "program": "our DFT code", "energy_above_hull_meV_per_atom": 5, "magnetic_order": "none"}, "notes_on_the_results": {"notes": ["Charges from +1 to −1 were calculated, in a supercell of 102 atoms whose images lie 10.5 Å apart. There, at one mean-value k-point, away from Γ, VASP relaxed 13 defect structures with PBEsol, and then, with r²SCAN+rVV10, the best at each charge that the defect held. A relaxation stops, often at its first step in the second functional, once it is predicted to gain under 4 meV more in the first or 8 meV in the second, and that gain is counted. One that runs out of steps may have up to 50 meV left. The size correction (after Kumagai and Oba) uses a static permittivity of 7 to 23 by axis. Of three sites it is on the one that is lowest at a charge of +1, by 0.53 and 0.99 eV in PBEsol. Its other charges were started only there, and on another site its levels may differ. Of the twelve sites that O has, only three were calculated.", "As the Fermi level rises through the gap, the defect's charge goes from +1 to −1. (+1/−1) lies 3.59 eV above the valence-band top and 2.82 eV below the conduction-band bottom. It takes more than one electron at once (negative U), and there the charge 0 lies 0.47 eV higher.", "Counting from the valence-band top, the study from r²SCAN+rVV10's energies, in HSE06's gap of 4.6 eV, has (+1/−1) at 2.37 eV. That puts (+1/−1) 2.25 eV below HSE06's conduction-band bottom.", "At a charge of +1, it has 1 S at 2.01 Å, where O had 1 S at 1.45 Å, and lies 0.8 Å off the site. At a charge of −1, it has 2 Sn at 2.69 Å, 5 O at 2.76 to 3.24 Å and 1 S at 2.78 Å, where O had 1 S at 1.45 Å, 3 O at 2.40 to 3.06 Å and 1 Sn at 2.80 Å, and lies 1.4 Å off the site.", "At a charge of −1, DD-RSH-CAM leaves a force of 2.4 eV/Å, net of any in the perfect cell, on an atom, so that state might gain up to some tenths of an eV by relaxing."]}, "run_times": {"this_property": ["Our DFT code, r²SCAN DFPT permittivity and Born charges with their ground state (34 atoms, 24 k-points, further k-points of its own for the field's response): 27 s on 16 vCPUs (AMD EPYC).", "Our DFT code, RPA@r²SCAN dielectric matrix at one q-point with its ground state (34 atoms, 2 k-points, 1,875 empty bands, 150 eV screening cutoff): 75 s on 16 vCPUs (AMD EPYC).", "Our DFT code, DD-RSH-CAM single point (34 atoms, 16 k-points): 3.3 min on 16 vCPUs (AMD EPYC).", "Our DFT code, DD-RSH-CAM's screened stand-in single point with band energies (34 atoms, 16 k-points, bands at 5 k-points): 5.7 min on 16 vCPUs (AMD EPYC).", "Our DFT code, r²SCAN single point, 2 runs (34 atoms): 9 s (24 k-points) and 26 s (96 k-points) on 16 vCPUs (AMD EPYC).", "Our DFT code, r²SCAN single point with band energies, 4 runs (34 atoms): from 18 s (48 k-points, bands at 4 k-points) to 66 s (24 k-points, bands at 74 k-points) on 16 vCPUs (AMD EPYC), summing to 2.2 min.", "Our DFT code, HSE06 single point with band energies (34 atoms, 16 k-points, bands at 5 k-points): 4.7 min on 16 vCPUs (AMD EPYC).", "Our DFT code, r²SCAN DFPT Γ-point phonons, permittivity and Born charges with their ground state (34 atoms, 24 k-points, further k-points of its own for the field's response): 2.3 min on 16 vCPUs (AMD EPYC).", "pydefect, finite-size charge corrections, 14 runs: 2 to 4 s each on 4 vCPUs, summing to 44 s.", "Its runs, timed or not, include those on the perfect crystal, and the semilocal search for the defect's structures."]}}